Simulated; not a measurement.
{"formula": "WO3", "space_group": "Pbcn", "property": "phonon spectrum", "method": {"name": "harmonic phonons by finite displacements in r²SCAN", "program": "Our DFT code for the forces and phonopy 4.13 for the interpolation, with our own scripts for the force constants and sums", "known_error": "In our tests of r²SCAN, 11 of 136 crystals with a measured structure had an imaginary mode, and in 7 crystals whose lowest mode was at 20i to 73i cm⁻¹, VASP's lay within 9 cm⁻¹ of it."}, "notes": ["The force constants are from frozen waves at 8 distinct wavevectors, on a superlattice that is at least 14 Å across.", "The LO–TO splitting is from Born charges and ε∞ found by perturbation theory in our DFT code with r²SCAN.", "The zone's boundary is listed only where a wave doubles the cell.", "The dispersion's lines are in the reciprocal axes of the conventional cell, and run from Γ up to the wave that doubles the primitive cell. A point with * is interpolated, which is least sure for the lowest branches, and can make a real mode imaginary. At ζ = 0 the longitudinal modes have their shift for that direction. Only the lowest and the highest modes are listed, and … stands for the rest.", "A negative frequency is an imaginary one.", "Wavevectors q are in the reciprocal axes of the conventional cell.", "The values leave out spin–orbit coupling.", "The remaining notes are on the crystal's structure and ground state.", "A measured crystal that otherwise matches it is reported with a distortion to a lower symmetry, which the calculated one lacks.", "The gap in r²SCAN is typically 20 to 30% too narrow, by our tests."], "caution": "Some of these results are doubtful; see the notes after them.", "values": {"has_imaginary_modes": true, "most_imaginary_frequency_cm-1": -24, "most_imaginary_at": "q = (1/2, 0, 0)", "highest_frequency_cm-1": 1077, "optical_frequencies_at_gamma_cm-1": [-23, 11, 38, 38, 41, 67, 72, 78, 83, 87, 92, 107, 113, 133, 139, 170, 173, 173, 192, 193, 194, 199, 199, 215, 218, 222, 231, 233, 243, 259, 260, 262, 269, 274, 274, 278, 280, 284, 297, 300, 309, 316, 317, 318, 323, 330, 333, 338, 342, 344, 349, 351, 352, 352, 361, 365, 371, 371, 371, 386, 402, 410, 424, 431, 438, 441, 442, 455, 458, 545, 571, 577, 597, 695, 702, 708, 712, 732, 757, 786, 790, 793, 799, 812, 864, 868, 988, 1013, 1024, 1044, 1045, 1050, 1077], "frequencies_at_zone_boundary_cm-1": {"q = (1/2, 0, 0)": [-24, -24, 57, 57, 60, 60, 97, 97, 102, 102, 137, 137, 155, 155, 159, 159, 162, 162, 176, 176, 181, 181, 199, 199, 202, 202, 219, 219, 227, 227, 240, 240, 252, 252, 269, 269, 281, 281, 288, 288, 301, 301, 310, 310, 313, 313, 328, 328, 333, 333, 341, 341, 346, 346, 355, 355, 363, 363, 373, 373, 404, 404, 413, 413, 420, 420, 427, 427, 435, 435, 436, 436, 671, 671, 700, 700, 704, 704, 710, 710, 747, 747, 788, 788, 796, 796, 864, 864, 970, 970, 1028, 1028, 1034, 1034, 1063, 1063], "q = (0, 0, 1/2)": [34, 34, 40, 40, 51, 51, 99, 99, 111, 111, 122, 122, 127, 127, 137, 137, 149, 149, 161, 161, 169, 169, 188, 188, 205, 205, 211, 211, 215, 215, 242, 242, 253, 253, 254, 254, 275, 275, 280, 280, 290, 290, 303, 303, 307, 307, 317, 317, 330, 330, 340, 340, 344, 344, 348, 348, 352, 352, 399, 399, 400, 400, 409, 409, 410, 410, 434, 434, 441, 441, 448, 448, 562, 562, 584, 584, 735, 735, 742, 742, 784, 784, 798, 798, 824, 824, 842, 842, 996, 996, 1019, 1019, 1036, 1036, 1061, 1061], "q = (0, 1/2, 0)": [35, 35, 40, 40, 52, 52, 96, 96, 110, 110, 122, 122, 126, 126, 126, 126, 140, 140, 156, 156, 157, 157, 192, 192, 192, 192, 198, 198, 223, 223, 227, 227, 246, 246, 259, 259, 272, 272, 281, 281, 284, 284, 288, 288, 302, 302, 313, 313, 337, 337, 349, 349, 351, 351, 359, 359, 368, 368, 380, 380, 400, 400, 403, 403, 412, 412, 420, 420, 441, 441, 457, 457, 559, 559, 587, 587, 705, 705, 713, 713, 745, 745, 809, 809, 845, 845, 845, 845, 1011, 1011, 1020, 1020, 1032, 1032, 1061, 1061], "q = (0, 1/2, 1/2)": [39, 39, 39, 39, 100, 100, 100, 100, 122, 122, 122, 122, 144, 144, 144, 144, 162, 162, 162, 162, 185, 185, 185, 185, 205, 205, 205, 205, 225, 225, 225, 225, 237, 237, 237, 237, 254, 254, 254, 254, 285, 285, 285, 285, 310, 310, 310, 310, 323, 323, 323, 323, 373, 373, 373, 373, 380, 380, 380, 380, 408, 408, 408, 408, 416, 416, 416, 416, 445, 445, 445, 445, 574, 574, 574, 574, 742, 742, 742, 742, 819, 819, 819, 819, 830, 830, 830, 830, 1019, 1019, 1019, 1019, 1041, 1041, 1041, 1041], "q = (1/2, 1/2, 0)": [78, 78, 79, 79, 108, 108, 122, 122, 122, 122, 128, 128, 138, 138, 156, 156, 157, 157, 160, 160, 173, 173, 189, 189, 204, 204, 212, 212, 227, 227, 234, 234, 239, 239, 258, 258, 260, 260, 283, 283, 285, 285, 287, 287, 325, 325, 329, 329, 332, 332, 340, 340, 360, 360, 362, 362, 390, 390, 399, 399, 399, 399, 405, 405, 405, 405, 423, 423, 434, 434, 436, 436, 676, 676, 689, 689, 711, 711, 713, 713, 755, 755, 772, 772, 840, 840, 848, 848, 1010, 1010, 1012, 1012, 1046, 1046, 1046, 1046], "q = (1/2, 0, 1/2)": [81, 81, 81, 81, 120, 120, 120, 120, 128, 128, 128, 128, 149, 149, 149, 149, 158, 158, 158, 158, 181, 181, 181, 181, 197, 197, 197, 197, 240, 240, 240, 240, 254, 254, 254, 254, 275, 275, 275, 275, 289, 289, 289, 289, 320, 320, 320, 320, 332, 332, 332, 332, 356, 356, 356, 356, 397, 397, 397, 397, 408, 408, 408, 408, 416, 416, 416, 416, 433, 433, 433, 433, 685, 685, 685, 685, 713, 713, 713, 713, 789, 789, 789, 789, 830, 830, 830, 830, 1006, 1006, 1006, 1006, 1048, 1048, 1048, 1048], "q = (1/2, 1/2, 1/2)": [100, 100, 100, 100, 113, 113, 113, 113, 130, 130, 130, 130, 143, 143, 143, 143, 164, 164, 164, 164, 188, 188, 188, 188, 207, 207, 207, 207, 225, 225, 225, 225, 244, 244, 244, 244, 251, 251, 251, 251, 277, 277, 277, 277, 299, 299, 299, 299, 370, 370, 370, 370, 376, 376, 376, 376, 390, 390, 390, 390, 397, 397, 397, 397, 418, 418, 418, 418, 433, 433, 433, 433, 691, 691, 691, 691, 703, 703, 703, 703, 818, 818, 818, 818, 827, 827, 827, 827, 1029, 1029, 1029, 1029, 1029, 1029, 1029, 1029]}, "dispersion_cm-1": {"(ζ, 0, 0)": {"ζ = 0": [-23, 0, 0, 0, 11, 37, 38, 41, 67, 72, 78, 83, 87, 107, 113, 133, 139, "…", 1024, 1044, 1045, 1050, 1077], "ζ = 1/4*": [-23, -23, 34, 39, 57, 70, 78, 82, 87, 87, 95, 105, 116, 118, 137, "…", 1025, 1041, 1045, 1053, 1074], "ζ = 11/24*": [-24, -24, 54, 57, 59, 63, 95, 99, 101, 103, 129, 145, 145, 152, 153, 163, "…", 1031, 1032, 1037, 1061, 1066], "ζ = 1/2": [-24, -24, 57, 57, 60, 60, 97, 97, 102, 102, 137, 137, 155, 155, 159, 159, 162, 162, 176, 176, 181, 181, 199, 199, 202, 202, 219, 219, 227, 227, "…", 863, 863, 970, 970, 1028, 1028, 1034, 1034, 1063, 1063]}, "(0, ζ, 0)": {"ζ = 0": [-23, 0, 0, 0, 11, 37, 38, 41, 67, 72, 78, 83, 87, 92, 107, 113, 133, "…", 1024, 1045, 1045, 1050, 1077], "ζ = 1/4*": [25, 29, 37, 38, 39, 53, 61, 68, 79, 82, 93, 100, 101, 107, 112, "…", 1021, 1040, 1047, 1049, 1073], "ζ = 1/2": [35, 35, 40, 40, 52, 52, 96, 96, 110, 110, 122, 122, 126, 126, 126, 126, 140, 140, 156, 156, 157, 157, 192, 192, 192, 192, 198, 198, 223, 223, "…", 845, 845, 1011, 1011, 1020, 1020, 1032, 1032, 1061, 1061]}, "(0, 0, ζ)": {"ζ = 0": [-23, 0, 0, 0, 11, 37, 38, 41, 67, 72, 78, 83, 87, 92, 107, 113, 133, "…", 1024, 1044, 1045, 1050, 1077], "ζ = 1/4*": [26, 28, 35, 39, 39, 61, 64, 67, 77, 86, 91, 93, 108, 115, 122, "…", 1026, 1039, 1048, 1049, 1073], "ζ = 1/2": [34, 34, 40, 40, 51, 51, 99, 99, 111, 111, 121, 121, 127, 127, 137, 137, 149, 149, 161, 161, 169, 169, 188, 188, 205, 205, 211, 211, 215, 215, "…", 842, 842, 996, 996, 1019, 1019, 1036, 1036, 1061, 1061]}}, "density_of_states": {"bin_width_cm-1": 100, "percent_of_modes": [7, 19, 19, 18, 11, 1, 3, 7, 5, 1, 7], "percent_imaginary": 0.1}, "mean_frequency_cm-1": null, "zero_point_energy_meV_per_atom": null, "vibrational_entropy_J_per_K_mol_atoms": null, "isochoric_heat_capacity_J_per_K_mol_atoms": null}, "structure": {"cell": {"a": 7.338, "b": 7.769, "c": 7.58}, "sites": [["W", "8d", 0.2482, 0.2181, 0.0279], ["O", "8d", 0.0004, 0.2206, 0.9655], ["O", "8d", 0.2144, 0.2424, 0.2594], ["O", "8d", 0.2181, 0.4948, 0.0122]], "relaxed_in": "r²SCAN", "starting_structure": "a calculated one from the Materials Project"}, "measured": ["The measured heat capacity is 18.45 J/(K·mol of atoms), at 298 K, for the crystal whose published structure has space group P2_1/c (quoted by the CRC Handbook of Chemistry and Physics, 2000).", "The measured standard entropy is 18.98 J/(K·mol of atoms), at 298 K, for the crystal whose published structure has space group P2_1/c (quoted by the CRC Handbook of Chemistry and Physics, 2000).", "A measured heat capacity is at constant pressure, and so tends to lie above one at constant volume. It also includes any share of the spins and of the conduction electrons.", "A measured entropy includes any share of the spins and of the conduction electrons, and what expansion adds, which a value at a fixed volume leaves out."], "ground_state": {"method": "r²SCAN", "program": "our DFT code", "energy_above_hull_meV_per_atom": 0, "magnetic_order": "none"}, "notes_on_the_results": {"notes": ["There are imaginary modes at 2 of the 8 wavevectors that were calculated. The lowest calculated mode is 24i cm⁻¹ at q = (1/2, 0, 0). It has 87% of its kinetic energy on O and 13% on W. O moves furthest. So the crystal would probably distort at 0 K, unless zero-point motion prevents it. Heat can make such a structure stable, which harmonic phonons can't show.", "The optical frequencies at Γ are without the shift of the longitudinal modes, which takes none above the highest.", "The sums over the modes don't count as values, since they need every mode to be real. With every imaginary mode taken as a real one of the same size, the sums over the zone give a mean frequency of 403 cm⁻¹, a zero-point energy of 75.0 meV per atom, and at 298 K an entropy of 19.1 and a heat capacity of 18.1 J/(K·mol of atoms). The lowest gap in the spectrum runs from 458 to 545 cm⁻¹."]}, "run_times": {"this_property": ["Our DFT code, r²SCAN single point, 110 runs: from 17 s (32 atoms, 64 k-points) to 67 s (64 atoms, 32 k-points) on 16 vCPUs (AMD EPYC), summing to 72 min.", "Our DFT code, r²SCAN DFPT permittivity and Born charges with their ground state (32 atoms, 36 k-points, further k-points of its own for the field's response): 1.9 min on 16 vCPUs (AMD EPYC).", "phonopy, phonon spectrum and thermal properties from given force constants (32 atoms): 7 s on 4 vCPUs (AMD EPYC).", "phonopy, phonon density of states from given force constants (32 atoms): 3 s on 4 vCPUs (Intel Xeon).", "phonopy, phonon dispersion from given force constants (32 atoms): 3 s on 4 vCPUs (Intel Xeon).", "Together these used 20 vCPU-hours."]}}